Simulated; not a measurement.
{"formula": "Te", "space_group": "P3_121", "property": "point defect", "of": {"defect": "interstitial Li"}, "method": {"name": "r²SCAN+rVV10 supercell at one k-point, searched from several starting structures in PBEsol, corrected for its size, and set against HSE06's band edges, with the energies of the states that are stable or nearly so from a larger supercell of 117 atoms", "program": "VASP 6.6.1, with our DFT code for the band edges and the permittivity, and pydefect 0.10.1 for the correction", "known_error": "This sort of defect wasn't checked systematically, but donors' levels deeper than 0.1 eV were 0.4 eV from measured ones on average, and anion vacancies' 0.6 eV; formation energies were 0.5 eV off for Schottky and Frenkel pairs, nearly all in halides, and a like calculation of neutral oxygen vacancies was 0.8 eV off; those tests had no larger supercell."}, "notes": ["Only the nearest neighbours are listed, so longer bonds may be left out.", "The remaining notes are on the crystal's structure and ground state.", "The ground state's two gaps alone don't show whether spin–orbit coupling has inverted the bands.", "With spin–orbit coupling a gap in r²SCAN+rVV10 is usually too narrow, unless the bands are inverted, so it needn't be nearer the real one than the gap without."], "caution": "Some of these results are doubtful; see the notes after them.", "structure": {"cell": {"a": 4.466, "c": 5.949}, "sites": [["Te", "3a", 0.2649, 0, "1/3"]], "relaxed_in": "r²SCAN+rVV10", "starting_structure": "a measured one from the Crystallography Open Database"}, "values": {"host_band_gap_eV": 0.6, "stable_charges": [1, 0], "transition_levels": [{"charges": "+1/0", "above_valence_band_eV": 0.6, "below_conduction_band_eV": 0.0, "kind": "shallow donor"}], "formation_energy_with_fermi_level_at_valence_band_top_eV": {"+1": 0.48, "0": 1.08}, "formation_energy_with_fermi_level_in_mid_gap_eV": 0.78, "growth_for_these_energies": {"favours_the_defect": "most", "chemical_potentials_from_elements_at_0_K_eV": {"Li": -1.77}, "in_equilibrium_with": ["solid Li₂Te from the Materials Project"]}}, "ground_state": {"method": "r²SCAN+rVV10", "program": "our DFT code", "energy_above_hull_meV_per_atom": 0, "magnetic_order": "none"}, "notes_on_the_results": {"notes": ["Charges from +1 to −1 were calculated, in a supercell of 54 atoms whose images lie 13.4 Å apart. There, at one mean-value k-point, away from Γ, VASP relaxed four defect structures with PBEsol, and then, with r²SCAN+rVV10, the best at each charge that the defect held. A relaxation stops, often at its first step in the second functional, once it is predicted to gain under 4 meV more in the first or 8 meV in the second, and that gain is counted. One that runs out of steps may have up to 50 meV left. The size correction (after Kumagai and Oba) uses a static permittivity of 38 to 54 by axis. Across a direct gap of only 0.34 eV that permittivity may be too large, and so the correction too small.", "Aligned by the mean electrostatic potential, HSE06's valence-band top lies 0.18 eV below r²SCAN+rVV10's, and its conduction-band bottom 0.15 eV above r²SCAN+rVV10's, whose gap is 0.28 eV with the supercell's settings. These values leave out spin–orbit coupling, which narrows the ground state's gap by 0.18 eV. Unless it is said below, a deep level stays put while those edges move, so its depth changes by that edge's shift.", "With r²SCAN+rVV10, VASP also relaxed the states that are stable or nearly so in a larger supercell, of 117 atoms whose images lie 17.2 Å apart, and corrected them likewise. That changed their energies by +0.01 eV at +1. The results include those changes, while the structures and any other state's energy are the first cell's. Counting from the valence-band top, the first cell alone gave (+1/0) shallow, under 0.01 eV from the conduction-band bottom by a hydrogen-like model.", "The level (+1/0) is shallow: no deeper state of its electron was found by a search that began in PBEsol, and a hydrogen-like model with a calculated band mass of 0.11 free-electron masses binds it by under 0.01 eV.", "At a charge of +1, it has 8 Te at 2.81 to 3.37 Å.", "From its element at 0 K, whatever else that would form, it costs 1.77 eV less.", "With the Fermi level at the valence-band top, the formation energy is 2.00 eV at a charge of −1. By these runs that charge is never stable, and in a larger cell the defect may not keep it.", "The remaining notes are on the crystal's structure and ground state.", "Learned potentials relaxed some other structures of this formula and put them higher, and DFT didn't calculate them, so one may still be lower.", "In r²SCAN+rVV10, a gap as narrow as this crystal's is often half the real one, or less."]}, "run_times": {"this_property": ["Our DFT code, r²SCAN single point, 2 runs (3 atoms): 4 s (100 k-points) and 4 s (525 k-points) on 4 vCPUs.", "Our DFT code, r²SCAN single point with band energies, 5 runs (3 atoms): from 6 s (288 k-points, bands at 14 k-points) to 12 s (288 k-points, bands at 132 k-points) on 4 vCPUs, summing to 43 s.", "Our DFT code, HSE06 single point with band energies (3 atoms, 144 k-points, bands at 3 k-points): 27 s on 16 vCPUs (AMD EPYC).", "Our DFT code, r²SCAN DFPT Γ-point phonons, permittivity and Born charges with their ground state (3 atoms, 525 k-points, 972-point k-mesh for the density and further k-points of its own for the field's response): 2.9 min on 4 vCPUs (Intel Xeon Platinum 8259CL).", "pydefect, finite-size charge corrections, 5 runs: 2 to 3 s each on 4 vCPUs (AMD EPYC), summing to 11 s.", "Its runs, timed or not, include those on the perfect crystal, and any on an element, but not those behind its hull of competing phases."]}}